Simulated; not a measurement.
{"formula": "GdCuW2O8", "space_group": "P-1", "property": "Mössbauer parameters", "of": {"nucleus": "155Gd"}, "method": {"name": "r²SCAN", "program": "dft", "known_error": "In our tests its isomer shifts missed 17 measured ones by 0.02 mm/s on average, of a range of 0.7."}, "notes": ["The parameters are for atoms at rest. Velocities are for the γ ray of 86.5 keV. The coupling is eQVzz, for the ground level's tabulated quadrupole moment Q of +1270 mb (Stone, IAEA, INDC(NDS)-0833, 2021).", "The isomer shift is against a source in SmPd₃, from the density at the nucleus by a straight line that is fitted to the measured shifts of 17 sites. Thirteen of those sites are in closely related silicides, and none is in an oxide. In our tests on three metals, Vzz was 0.4 to 1.6 times the measured one.", "Spin–orbit coupling is left out, which can move the gradients at and beside Gd and W. In our tests it moved some heavy elements' by next to nothing, and Bi's in Bi₂Se₃ by over half.", "The gradients are those of the magnetic state, whose order, uneven filling of the orbitals or slight distortion can give a site a gradient or an asymmetry that the structure's symmetry forbids.", "The remaining notes are on the crystal's structure and ground state.", "r²SCAN binds monovalent Cu in oxides too weakly against divalent Cu and the metal, by about 0.1 eV for each Cu atom in our test against measurement. So it makes Cu₂O unstable against CuO and Cu, though the real one is stable.", "The gap in r²SCAN is typically 20 to 30% too narrow, by our tests.", "r²SCAN can choose the wrong magnetic order, or give one to a crystal that really has none."], "caution": "The crystal's structure or ground state is in some doubt; see the notes after the results.", "values": {"sites": {"Gd": {"isomer_shift_mm_per_s": 0.6, "quadrupole_coupling_mm_per_s": -3.33, "Vzz_1e21_V_per_m2": -7.55, "asymmetry": 0.56, "Vzz_axis": "at 38° to its shortest bond (to O)"}}}, "structure": {"cell": {"a": 7.018, "b": 7.282, "c": 7.394, "alpha": 114.45, "beta": 115.82, "gamma": 90.59}, "sites": [["Gd", "2i", 0.1767, 0.2849, 0.4512], ["Cu", "2i", 0.2735, 0.6835, 0.0588], ["W", "2i", 0.2521, 0.2957, 0.0189], ["W", "2i", 0.3524, 0.8926, 0.7055], ["O", "2i", 0.0304, 0.3072, 0.0822], ["O", "2i", 0.1363, 0.9845, 0.8017], ["O", "2i", 0.172, 0.3351, 0.7756], ["O", "2i", 0.1807, 0.6349, 0.558], ["O", "2i", 0.2868, 0.9821, 0.504], ["O", "2i", 0.3842, 0.1827, 0.2616], ["O", "2i", 0.4489, 0.5432, 0.2419], ["O", "2i", 0.4845, 0.8288, 0.0171]], "relaxed_in": "r²SCAN", "starting_structure": "a measured one from the Crystallography Open Database"}, "ground_state": {"method": "r²SCAN", "program": "dft", "energy_above_hull_meV_per_atom": 21, "magnetic_order": "ferromagnetic", "kind_of_order_is_decided_in_this_method": false}, "notes_on_the_results": {"notes": ["No hyperfine field is given, since in our tests at Eu and Gd its contact part was 3 to 8 times the whole measured field.", "The remaining notes are on the crystal's structure and ground state.", "The magnetic order is undecided, since the lowest states are too close to rank with confidence."]}, "run_times": {"this_property": ["r²SCAN single point with electric field gradients (24 atoms, 150 k-points, spin-polarised): 85 s on 16 vCPUs (AMD EPYC)."]}}